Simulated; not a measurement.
{"formula": "ZnIn2S4", "space_group": "P2/m", "property": "relaxed structure and formation energy", "method": {"name": "r²SCAN+rVV10", "program": "dft", "known_error": "On layered crystals in our tests, it missed measured formation enthalpies by 0.08 eV per atom and volumes by 1.9% on average. Its competing phases and elements may have used any of our builds. Put on one zero, their energies agreed within 0.13 meV per atom in nine of ten, but about one magnetic run in fifty ended in another state."}, "notes": ["A learned potential took the relaxation's first steps, and DFT finished it. No distortion of lower symmetry was looked for, except any that an order of spins or orbitals brings, so the crystal may be unstable against one.", "The hull is built from a list of measured and predicted phases of these elements, in the same method. Most of those were relaxed by a learned potential and then loosely by DFT, which in a few left the potential's cell as it was.", "A label such as In1 counts that element's sites, in the structure's order.", "The formation energy is relative to hcp Zn, fcc In and orthorhombic S₈.", "The gap in r²SCAN+rVV10 is typically 20 to 30% too narrow, by our tests."], "values": {"formation_energy_eV_per_atom": -0.825, "energy_above_hull_meV_per_atom": 14, "cohesive_energy_eV_per_atom": 3.58, "band_gap_eV": 1.99, "gap_is_direct": true, "least_direct_gap_eV": 1.99, "density_g_per_cm3": 4.39, "volume_Å3_per_atom": 22.86, "magnetic_order": "none", "dimensions_of_bonding": 2, "is_polar": false, "nearest_neighbours_Å": {"Zn–S": 2.32, "In–S": 2.42}, "neighbours": {"Zn": "4 S (2 at 2.32, 1 at 2.34 and 1 at 2.36 Å) [ZnS₄ tetrahedron, angles 103 to 113°]", "In1 and In2": "6 S at 2.62 to 2.63 Å [InS₆ octahedron, angles 85 to 95°]", "In3": "4 S (1 at 2.42, 2 at 2.44 and 1 at 2.54 Å) [InS₄ tetrahedron, angles 105 to 115°]", "S1": "1 Zn at 2.34 Å and 2 In at 2.44 Å", "S2": "1 Zn at 2.36 Å and 3 In (1 at 2.62 and 2 at 2.63 Å)", "S3": "4 In (1 at 2.54 and 3 at 2.63 Å)", "S4": "2 Zn at 2.32 Å and 1 In at 2.42 Å"}, "shortest_distances_of_other_pairs_Å": {"Zn–In": 3.81, "In–In": 3.87, "Zn–Zn": 3.87}, "lowest_mixture_of_other_formulas": [{"formula": "In2S3", "space_group": "I4_1/amd", "share_of_atoms": 0.714, "formation_energy_eV_per_atom": -0.772, "structure_is_from": "the Materials Project"}, {"formula": "ZnS", "space_group": "F-43m", "share_of_atoms": 0.286, "formation_energy_eV_per_atom": -0.973, "structure_is_from": "the Materials Project"}], "energy_above_that_mixture_meV_per_atom": 5}, "measured": ["Measured on ZnIn2S4 (hexagonal layered, P63mc): band gap 2.29 eV (powder, UV-Vis diffuse reflectance).", "Measured on ZnIn2S4 (hexagonal, P63mc): band gap 2.5 eV (powder, 300 K, UV-Vis diffuse reflectance).", "Measured on ZnIn2S4 (phase not stated): band gap 2.99 eV (single crystal, 91 K).", "Measured on ZnIn2S4 (hexagonal, P63mc): band gap 2.4 eV (powder, UV-vis diffuse reflectance).", "Measured on ZnIn2S4 ((III)a layered polytype, R3m): density 4.42 g/cm³.", "Measured on ZnIn2S4 (layered hexagonal): density 4.38 g/cm³.", "Measured on ZnIn2S4 (R3m): volume 22.65 Å³/atom (diffraction).", "Measured on ZnIn2S4 (R3m): volume 22.90 Å³/atom (diffraction)."], "structure": {"cell": {"a": 6.695, "b": 3.869, "c": 12.545, "beta": 100.07}, "sites": [["Zn", "2m", 0.2379, 0, 0.697], ["In", "1a", 0, 0, 0], ["In", "1e", 0.5, 0.5, 0], ["In", "2n", 0.278, 0.5, 0.3181], ["S", "2m", 0.1071, 0, 0.3802], ["S", "2m", 0.2956, 0, 0.8884], ["S", "2n", 0.2026, 0.5, 0.1123], ["S", "2n", 0.3566, 0.5, 0.627]], "relaxed_in": "r²SCAN+rVV10", "before_relaxation": {"source": "a calculated one from the Alexandria database", "space_group": "P2/m", "cell": {"a": 6.768, "b": 3.914, "c": 13.071, "beta": 99.64}, "sites": [["Zn", "2m", 0.2408, 0, 0.706], ["In", "1a", 0, 0, 0], ["In", "1e", 0.5, 0.5, 0], ["In", "2n", 0.2735, 0.5, 0.3075], ["S", "2m", 0.1042, 0, 0.3704], ["S", "2m", 0.297, 0, 0.8925], ["S", "2n", 0.2008, 0.5, 0.1083], ["S", "2n", 0.362, 0.5, 0.6384]]}}, "notes_on_the_results": {"notes": ["Through its 4 S, Zn shares corners with 2 Zn (Zn–S–Zn 113°) and 7 In. Through its 6 S, In1 shares edges with 6 In, and corners with 2 Zn and 4 In (In–S–In 122°). Through its 6 S, In2 shares edges with 6 In, and corners with 4 Zn and 2 In (In–S–In 121°). Through its 4 S, In3 shares corners with 4 Zn and 5 In (In–S–In 105 to 122°).", "The strongest bonds, judged by their lengths, form layers, and the shortest contact between those is S–S at 3.55 Å.", "The crystal lies 14 meV per atom above another structure of this formula, one from the Materials Project in space group Fd-3m. That structure has a formation energy of −0.838 eV per atom and 21.3 Å³ per atom, and is listed with 14 atoms in its primitive cell. On its own mesh of k-points, that structure's gap is 1.9 eV in r²SCAN+rVV10. The Materials Project or the COD lists a sample in that space group.", "No moments survive from a start with parallel spins.", "The band gap is direct, at Γ. The valence bands are as high at a point near k = (0.13, 0, 0), to within 0.01 eV. Here k is in the reciprocal axes of the conventional cell."]}, "run_times": {"relaxation_and_ground_state": ["The learned potential PET-MAD, first guess at the structure, which DFT may not use (14 atoms): 18 s on 4 vCPUs (AMD EPYC).", "r²SCAN+rVV10 single point (14 atoms, 36 k-points, spin-polarised): 27 s on 4 vCPUs (Intel Xeon).", "r²SCAN+rVV10 relaxation, 2 runs (14 atoms): 7 s (120 k-points, 2 steps) and 9 s (36 k-points, 7 steps) on 16 vCPUs (AMD EPYC).", "r²SCAN+rVV10 single point with band energies, 2 runs (14 atoms, 36 k-points): 7 s (bands at 24 k-points) and 16 s (bands at 92 k-points) on 16 vCPUs.", "r²SCAN+rVV10 single point with band energies (14 atoms, 36 k-points, bands at 8 k-points): 15 s on 4 vCPUs (Intel Xeon).", "Together these used 14 vCPU-minutes."]}}